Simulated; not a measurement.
{"formula": "Co3Ni3Rh2", "space_group": "Pmmn", "property": "relaxed structure and formation energy", "method": {"name": "r²SCAN", "program": "dft", "known_error": "On magnetic metals in our tests, it missed measured formation enthalpies by 0.08 eV per atom and volumes by 2% on average. Its competing phases and elements may have used any of our builds. Put on one zero, their energies agreed within 0.13 meV per atom in nine of ten, but about one magnetic run in fifty ended in another state."}, "notes": ["A learned potential took the relaxation's first steps, and DFT finished it. No distortion of lower symmetry was looked for, except any that an order of spins or orbitals brings, so the crystal may be unstable against one.", "The hull is built from a list of measured and predicted phases of these elements, in the same method. Most of those were relaxed by a learned potential and then loosely by DFT, which in a few left the potential's cell as it was.", "In our tests the cohesive energies of 22 transition metals missed by 0.4 eV per atom on average, and a compound carries its elements' errors in proportion.", "The states at the Fermi level are averaged over about 0.1 eV.", "A label such as Co1 counts that element's sites, in the structure's order.", "The formation energy is relative to ferromagnetic fcc Co (lower in r²SCAN than its usual form), ferromagnetic fcc Ni and fcc Rh.", "Our list of phases has no other structure of this formula, so none was compared.", "r²SCAN puts the magnetic metals Cr, Fe and Co too low in energy beside many of their compounds, so one that has been made can seem unstable, most of all where that element is among its competing phases. In our tests, the formation energies of CoSb, Co₂P, Zr₂Co, HfCo₂, FeGe, FeSi and Cr₃Si lay about 0.1 to 0.2 eV per atom above measured ones, but those of Pt's alloys with Cr or Fe (CrPt₃, FePt, FePt₃ and Fe₃Pt) lay about as far below.", "The calculation leaves out spin–orbit coupling, which is strong on Rh, and can change or remove the moments, and with them the order and any gap.", "r²SCAN can give a metal moments that are too large, or that the real one lacks, and can choose the wrong order."], "structure": {"origin_choice": 2, "cell": {"a": 4.101, "b": 10.219, "c": 4.424}, "sites": [["Co", "2a", 0.25, 0.25, 0.1716], ["Co", "4e", 0.25, 0.4993, 0.1607], ["Ni", "2b", 0.25, 0.75, 0.1554], ["Ni", "4e", 0.25, 0.1316, 0.6856], ["Rh", "4e", 0.25, 0.6192, 0.6562]], "relaxed_in": "r²SCAN", "before_relaxation": {"source": "a calculated one from the Alexandria database", "space_group": "Pmmn", "origin_choice": 2, "cell": {"a": 4.138, "b": 10.328, "c": 4.472}, "sites": [["Co", "2a", 0.25, 0.25, 0.1672], ["Co", "4e", 0.25, 0.5007, 0.1596], ["Ni", "2b", 0.25, 0.75, 0.1568], ["Ni", "4e", 0.25, 0.1304, 0.683], ["Rh", "4e", 0.25, 0.6197, 0.658]]}}, "values": {"formation_energy_eV_per_atom": -0.018, "energy_above_hull_meV_per_atom": 2, "cohesive_energy_eV_per_atom": 4.9, "band_gap_eV": 0.0, "states_at_fermi_level_per_eV_per_atom": 0.68, "unenhanced_sommerfeld_coefficient_mJ_per_K2_per_mol_of_atoms": 1.61, "density_g_per_cm3": 10.01, "volume_Å3_per_atom": 11.58, "magnetic_order": "ferromagnetic", "kind_of_order_is_decided_in_this_method": true, "net_moment_μB_per_formula_unit": 10.1, "dimensions_of_bonding": 3, "is_polar": false, "nearest_neighbours_Å": {"Ni–Ni": 2.42, "Co–Ni": 2.47, "Co–Rh": 2.51}, "neighbours": {"Co1": "6 Ni (2 at 2.47, 2 at 2.51 and 2 at 2.58 Å), 2 Co at 2.55 Å and 4 Rh at 2.56 Å [anticuboctahedron]", "Co2": "5 Ni at 2.49 to 2.68 Å, 3 Co (2 at 2.50 and 1 at 2.55 Å) and 4 Rh (1 at 2.51, 2 at 2.52 and 1 at 2.55 Å) [anticuboctahedron]", "Ni1": "4 Ni at 2.48 Å, 4 Co (2 at 2.51 and 2 at 2.56 Å) and 4 Rh (2 at 2.58 and 2 at 2.59 Å) [anticuboctahedron]", "Ni2": "3 Ni (1 at 2.42 and 2 at 2.48 Å), 6 Co at 2.47 to 2.68 Å and 3 Rh (2 at 2.55 and 1 at 2.57 Å) [anticuboctahedron]", "Rh": "6 Co at 2.51 to 2.56 Å, 5 Ni at 2.55 to 2.59 Å and 1 Rh at 2.67 Å [anticuboctahedron]"}, "lowest_mixture_of_other_formulas": [{"formula": "Co7Rh6", "space_group": "R-3m", "share_of_atoms": 0.542, "formation_energy_eV_per_atom": -0.029, "structure_is_from": "our own calculations"}, {"formula": "CoNi8", "space_group": "I4/mmm", "share_of_atoms": 0.375, "formation_energy_eV_per_atom": -0.007, "structure_is_from": "Alexandria"}, {"formula": "CoNi", "space_group": "Pmma", "share_of_atoms": 0.083, "formation_energy_eV_per_atom": -0.024, "structure_is_from": "our own calculations"}], "energy_above_that_mixture_meV_per_atom": 2}, "run_times": {"relaxation_and_ground_state": ["The learned potential PET-OMat, first guess at the structure, which DFT may not use (16 atoms): 11 s on 4 vCPUs (AMD EPYC).", "r²SCAN single point, 2 runs (16 atoms): 12 s (192 k-points, light settings) and 30 s (60 k-points, spin-polarised) on 4 vCPUs.", "r²SCAN single point, 48 runs (spin-polarised): from 7 s (16 atoms, 192 k-points, light settings) to 68 s (32 atoms, 96 k-points, light settings) on 16 vCPUs, summing to 19 min.", "r²SCAN relaxation, 4 runs (spin-polarised): from 16 s (16 atoms, 210 k-points, 5 steps) to 95 s (16 atoms, 210 k-points, 6 steps) on 16 vCPUs, summing to 2.8 min.", "r²SCAN single point (16 atoms, 192 k-points, spin-polarised, light settings): 58 s on 16 vCPUs (Intel Xeon).", "r²SCAN single point with band energies (16 atoms, 504 k-points, bands at 240 k-points, spin-polarised): 2.9 min on 16 vCPUs (AMD EPYC).", "Together these used 6.8 vCPU-hours."]}}